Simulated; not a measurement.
{"formula": "Fe2P", "space_group": "P-62m", "property": "the elastic constants, and the bulk, shear and Young's moduli", "method": {"name": "small strains, starting from the crystal as relaxed in r²SCAN+rVV10", "program": "our DFT code", "run_in": "r²SCAN+rVV10", "as_run": ["Our DFT code strained the relaxed crystal, in r²SCAN+rVV10."], "in_general": "The cell is strained slightly along each independent direction, its atoms are relaxed, and the elastic constants are read from the stresses, in the ground state's own method and magnetic order. The moduli are Hill's means for a dense polycrystal at 0 K. They say how a perfect crystal gives at first, and nothing of when it yields or breaks. Our DFT code, VASP or ABINIT gives the forces and stresses, and our own scripts fit the constants to them. Outside our DFT code they also relax the atoms, and they correct VASP's stress for its cutoff."}, "notes": ["Our DFT code strained the relaxed crystal, in r²SCAN+rVV10."], "values": {"bulk_modulus_in_GPa": 233, "shear_modulus_in_GPa": 120, "Young's_modulus_in_GPa": 308}, "structure": {"cell": {"a": 5.77, "c": 3.392}, "sites": [["Fe", "3f", 0.413, 0, 0], ["Fe", "3g", 0.7431, 0, 0.5], ["P", "1a", 0, 0, 0], ["P", "2d", "1/3", "2/3", 0.5]], "relaxed_in": "r²SCAN+rVV10", "starting_structure": "a measured one from the Crystallography Open Database"}, "notes_on_the_results": {"notes": ["Elastic constants in GPa (atoms relaxed under strains of about 2%, x along a and y in the plane of a and b): C₁₁ = 397, C₁₂ = 161, C₁₃ = 159, C₃₃ = 351, C₄₄ = 132.", "A polycrystal, by Hill's mean: bulk modulus 233 GPa, shear modulus 120 GPa, Young's modulus 308 GPa, Poisson's ratio 0.28."]}, "run_times": {"this_calculation": ["Our DFT code, r²SCAN+rVV10 relaxation in a fixed cell for the elastic constants, 5 runs (9 atoms, 2,880 k-points, spin-polarised): from 2.2 min (3 steps) to 21 min (5 steps) on 16 vCPUs, summing to 44 min."]}}